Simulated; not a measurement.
{"material": "amorphous TiO₂ on monolayer WSe₂", "family": "amorphous insulators on monolayer channels", "design": {"channel": "WSe2", "host": "Ti", "guest": null, "share": 0.5, "nitrogen": 0}, "what": "one periodic stack of amorphous TiO₂ and monolayer WSe₂, with two interfaces", "formula": "Ti41W12H8O86Se24", "method": "A stack is periodic, with one perfect trigonal prismatic sheet of 12 formula units between the two faces of a film of the insulator. The film was melted and quenched alone by the learned potential PET-MAD, with every mass set to 25 u, and four hydrogens on each face, which extra anions balance (two H₂O in an oxide). Restraints kept it within 21 Å, the anions apart, and each hydrogen on an anion near its face. That potential, with D3's dispersion, laid the sheet on the film and set the stack's height. Then r²SCAN+rVV10 relaxed its atoms for up to about eight steps at Γ, and r²SCAN at one other k-point lined up the sheet and the film's middle by the potentials at their atoms. The insulator's edges are medians over 6 cells of the glass alone, which PET-MAD quenched and r²SCAN relaxed. They are from PBE0 with 1/ε∞ of exact exchange, in one snapshot of PET-MAD's zero-point and 300 K vibrations. The sheet is cut from the 2H crystal, as r²SCAN+rVV10 relaxes that. Its edges are the free sheet's in HSE06, each moved as spin–orbit coupling moves r²SCAN's. The code is our DFT code, but for the crystal, the spin–orbit shifts and the glass's ε∞, which are VASP's.", "check_against_measurements": {"summary": "This method failed its check, against 20 barriers for holes by photoemission on MoS₂ and WS₂ of one or more layers. A change of insulator was 1.31 eV off (root mean square), where 0.5 was allowed and predicting no change gives 1.28. The values were 1.0 eV off, and the worst, one each of TiO₂ and ZnO, 2.5 eV. Three changes of channel on silica were 0.95 eV off, against 0.57. Six conduction edges by internal photoemission were from 0.4 eV too low to 1.4 eV too high. These figures are from before hydrogen was tethered to the anions in the melt. The channel's gap, which the barrier for electrons subtracts, is unchecked, as are the density, the permittivity and the bonds.", "properties": {}}, "caveats": ["The barriers rest on the dipoles of the film's faces, which the potential and the assumed amount of hydrogen set, and the standard errors leave that out. The potential feels no long-range field, and nothing keeps a film unpolarised. So a stack's barriers are for the film's middle, between faces whose own can differ by 2 eV. An insulator that is grown on a sheet may meet it quite differently, and its screening of the sheet's gap isn't included.", "A stack has a gap if r²SCAN gives it over 0.3 eV at its one k-point. The others are averaged in, and the mean is unsound if they are the majority.", "By our own rule, a cell is partly crystallised if its cations' strongest Bragg peak is over half a perfect crystal's. Glassy ones have 0.15 to 0.4 of it, and some lie between.", "The hybrid's gaps of these glasses can miss those of real films by about 2 eV either way. Silica's is 9.9 eV against a measured 8.9 (Afanas'ev and Stesmans, 2000).", "The quick quench leaves defects in some films, such as molecules of water, or silicon with under four anions."], "this_stack": {"electron_barrier_ev": -0.258, "hole_barrier_ev": 3.155, "r2scan_gap_at_one_k_point_ev": 1.213}, "mean_of_all_stacks": {"electron_barrier_ev": -0.404, "hole_barrier_ev": 3.302, "percent_with_a_gap": 100.0}, "partly_crystallised": false, "strongest_bragg_peak_of_the_cations": 0.318, "closest_pair_across_without_hydrogen": {"atoms": "Se–O", "angstrom": 2.86}, "hydrogens_on_no_anion": 0, "oxygens_with_two_or_more_hydrogens": 1, "quench_ps": 14.7, "structure_from_learned_potential": {"lattice_angstrom": [[11.424, 0.0, 0.0], [-5.712, 9.894, 0.0], [0.0, 0.0, 22.946]], "sites_fractional": [["W", 0.1404, 0.6605, 0.0709], ["Se", 0.8074, 0.3278, 0.9981], ["Se", 0.8066, 0.3262, 0.1434], ["W", 0.3081, 0.9941, 0.0701], ["Se", 0.9724, 0.6593, 0.9994], ["Se", 0.9742, 0.6607, 0.1438], ["W", 0.1405, 0.1626, 0.0701], ["Se", 0.8084, 0.8272, 0.9992], ["Se", 0.8069, 0.8275, 0.1434], ["W", 0.3071, 0.4927, 0.0709], ["Se", 0.9732, 0.1612, 0.9978], ["Se", 0.9741, 0.1607, 0.1431], ["W", 0.4738, 0.8268, 0.0705], ["Se", 0.1407, 0.4932, 0.9989], ["Se", 0.1404, 0.4936, 0.1431], ["W", 0.474, 0.3271, 0.0703], ["Se", 0.1399, 0.9942, 0.9986], ["Se", 0.1406, 0.9958, 0.1416], ["W", 0.6402, 0.6599, 0.0708], ["Se", 0.3078, 0.3276, 0.9976], ["Se", 0.3075, 0.3269, 0.143], ["W", 0.8076, 0.9947, 0.0707], ["Se", 0.4729, 0.6591, 0.9989], ["Se", 0.4736, 0.6605, 0.1433], ["W", 0.6405, 0.1608, 0.0703], ["Se", 0.3072, 0.8264, 0.998], ["Se", 0.3076, 0.8276, 0.1426], ["W", 0.8064, 0.493, 0.0713], ["Se", 0.4742, 0.1605, 0.9974], ["Se", 0.4735, 0.1602, 0.1426], ["W", 0.9735, 0.8266, 0.0712], ["Se", 0.6412, 0.4942, 0.998], ["Se", 0.6394, 0.4934, 0.1432], ["W", 0.9731, 0.3265, 0.0708], ["Se", 0.6406, 0.9935, 0.9981], ["Se", 0.6402, 0.994, 0.1428], ["Ti", 0.6492, 0.5254, 0.357], ["O", 0.7094, 0.4629, 0.4163], ["Ti", 0.8742, 0.6889, 0.7736], ["Ti", 0.9149, 0.0181, 0.6603], ["Ti", 0.7812, 0.8822, 0.8459], ["O", 0.9159, 0.1075, 0.7289], ["O", 0.3896, 0.7047, 0.848], ["O", 0.7409, 0.4294, 0.521], ["O", 0.9712, 0.6059, 0.7724], ["O", 0.7592, 0.6732, 0.5603], ["O", 0.4799, 0.4918, 0.3783], ["O", 0.6138, 0.3081, 0.7146], ["Ti", 0.3608, 0.7399, 0.4978], ["O", 0.7729, 0.9187, 0.3704], ["O", 0.2245, 0.4006, 0.6719], ["O", 0.2344, 0.0814, 0.852], ["O", 0.9944, 0.3105, 0.8345], ["O", 0.3616, 0.812, 0.568], ["Ti", 0.821, 0.2032, 0.6922], ["O", 0.9304, 0.1671, 0.3122], ["O", 0.3041, 0.0618, 0.361], ["Ti", 0.4078, 0.2595, 0.5428], ["O", 0.2812, 0.8434, 0.7964], ["O", 0.1629, 0.6644, 0.495], ["O", 0.6365, 0.0761, 0.5534], ["O", 0.8992, 0.9054, 0.4506], ["Ti", 0.9083, 0.8649, 0.37], ["O", 0.7685, 0.914, 0.5306], ["O", 0.79, 0.3615, 0.8163], ["O", 0.3983, 0.3461, 0.7217], ["Ti", 0.2486, 0.9955, 0.4339], ["Ti", 0.514, 0.6562, 0.8398], ["Ti", 0.5472, 0.1406, 0.6052], ["O", 0.1017, 0.1686, 0.3981], ["O", 0.6011, 0.1869, 0.4446], ["Ti", 0.573, 0.7444, 0.7098], ["O", 0.7626, 0.0671, 0.4505], ["O", 0.4798, 0.8314, 0.7277], ["O", 0.942, 0.8995, 0.605], ["O", 0.9535, 0.4991, 0.4498], ["O", 0.209, 0.2067, 0.2814], ["O", 0.8763, 0.299, 0.5112], ["O", 0.4577, 0.4853, 0.8673], ["O", 0.8993, 0.6867, 0.4779], ["O", 0.3947, 0.4058, 0.5994], ["Ti", 0.32, 0.718, 0.7749], ["O", 0.6443, 0.7783, 0.8929], ["Ti", 0.3818, 0.8197, 0.6484], ["O", 0.6854, 0.1317, 0.7436], ["O", 0.3042, 0.1675, 0.4662], ["Ti", 0.0753, 0.9248, 0.8505], ["O", 0.1051, 0.9274, 0.525], ["Ti", 0.7056, 0.5553, 0.4923], ["O", 0.0002, 0.1537, 0.5139], ["O", 0.1874, 0.26, 0.7867], ["O", 0.2611, 0.39, 0.4676], ["Ti", 0.4374, 0.5282, 0.4508], ["O", 0.6888, 0.5467, 0.7739], ["O", 0.2684, 0.9704, 0.2474], ["O", 0.1232, 0.8105, 0.8902], ["O", 0.4294, 0.5884, 0.7595], ["O", 0.5968, 0.6079, 0.6712], ["Ti", 0.7684, 0.4224, 0.6026], ["Ti", 0.2867, 0.2664, 0.6526], ["O", 0.3448, 0.1523, 0.6263], ["O", 0.79, 0.0416, 0.8309], ["O", 0.9823, 0.0233, 0.8599], ["O", 0.1792, 0.4365, 0.3315], ["Ti", 0.7889, 0.1009, 0.3641], ["Ti", 0.7796, 0.3396, 0.4445], ["O", 0.4226, 0.676, 0.6441], ["Ti", 0.9711, 0.448, 0.7935], ["O", 0.2384, 0.7446, 0.6971], ["Ti", 0.328, 0.5236, 0.5968], ["O", 0.3539, 0.6354, 0.4215], ["Ti", 0.1635, 0.2138, 0.4749], ["O", 0.3449, 0.9166, 0.4552], ["O", 0.4696, 0.0037, 0.6565], ["O", 0.6361, 0.6762, 0.4547], ["O", 0.7609, 0.5364, 0.6569], ["O", 0.4957, 0.2521, 0.822], ["O", 0.3727, 0.7352, 0.3004], ["O", 0.8669, 0.1208, 0.6205], ["O", 0.9536, 0.5191, 0.5863], ["O", 0.5706, 0.3183, 0.5953], ["O", 0.8745, 0.7736, 0.8434], ["O", 0.1694, 0.8971, 0.6498], ["Ti", 0.1093, 0.2532, 0.3296], ["O", 0.4371, 0.1031, 0.5374], ["Ti", 0.2036, 0.0479, 0.2984], ["O", 0.5083, 0.4296, 0.4977], ["Ti", 0.3285, 0.1966, 0.7929], ["Ti", 0.9162, 0.8385, 0.5206], ["Ti", 0.259, 0.6132, 0.3539], ["O", 0.7971, 0.6938, 0.3475], ["O", 0.4128, 0.6191, 0.5273], ["O", 0.664, 0.7776, 0.7838], ["Ti", 0.5305, 0.0386, 0.486], ["O", 0.881, 0.7717, 0.7048], ["Ti", 0.0576, 0.682, 0.4381], ["O", 0.0421, 0.5531, 0.873], ["Ti", 0.8339, 0.1141, 0.5293], ["Ti", 0.2608, 0.4277, 0.7486], ["O", 0.2203, 0.1943, 0.5573], ["Ti", 0.5999, 0.4587, 0.711], ["Ti", 0.9703, 0.1556, 0.8109], ["O", 0.1602, 0.4663, 0.5669], ["O", 0.8232, 0.2762, 0.383], ["O", 0.631, 0.4303, 0.2915], ["O", 0.0696, 0.8774, 0.7736], ["Ti", 0.6366, 0.2446, 0.7823], ["O", 0.0215, 0.9431, 0.3096], ["Ti", 0.2117, 0.8938, 0.7299], ["O", 0.1088, 0.1108, 0.6594], ["O", 0.5334, 0.8676, 0.4699], ["O", 0.9365, 0.3625, 0.7207], ["O", 0.0814, 0.8561, 0.4093], ["Ti", 0.0273, 0.4785, 0.5281], ["O", 0.1795, 0.5278, 0.7723], ["O", 0.7408, 0.2589, 0.6319], ["O", 0.7277, 0.8588, 0.6656], ["Ti", 0.7056, 0.8713, 0.456], ["O", 0.3149, 0.0749, 0.7401], ["O", 0.6222, 0.0348, 0.3308], ["O", 0.1348, 0.6621, 0.3717], ["Ti", 0.7733, 0.7154, 0.6406], ["Ti", 0.1501, 0.005, 0.601], ["H", 0.3013, 0.9141, 0.2636], ["H", 0.6992, 0.4452, 0.2633], ["H", 0.5794, 0.0889, 0.335], ["H", 0.4552, 0.8187, 0.3091], ["H", 0.5123, 0.443, 0.8625], ["H", 0.2112, 0.8363, 0.8731], ["H", 0.0838, 0.5253, 0.9024], ["H", 0.0662, 0.6488, 0.8802]]}, "structure_after_r2scan": {"lattice_angstrom": [[11.424, 0.0, 0.0], [-5.712, 9.894, 0.0], [0.0, 0.0, 22.946]], "sites_fractional": [["W", 0.1441, 0.6708, 0.0728], ["Se", 0.8103, 0.3372, 0.0001], ["Se", 0.8098, 0.3364, 0.1461], ["W", 0.311, 0.0038, 0.0725], ["Se", 0.9759, 0.6694, 0.0008], ["Se", 0.9782, 0.6706, 0.1464], ["W", 0.1435, 0.1724, 0.0723], ["Se", 0.8129, 0.8381, 0.0009], ["Se", 0.8107, 0.8374, 0.146], ["W", 0.3117, 0.5036, 0.0731], ["Se", 0.9766, 0.1713, 0.9996], ["Se", 0.9778, 0.171, 0.1461], ["W", 0.4785, 0.8366, 0.0723], ["Se", 0.1442, 0.503, 0.001], ["Se", 0.1444, 0.5039, 0.1457], ["W", 0.477, 0.3363, 0.0727], ["Se", 0.1429, 0.004, 0.0003], ["Se", 0.1439, 0.0067, 0.1443], ["W", 0.6441, 0.6708, 0.0728], ["Se", 0.3112, 0.3374, 0.9996], ["Se", 0.311, 0.3371, 0.1457], ["W", 0.8117, 0.0048, 0.073], ["Se", 0.4766, 0.6689, 0.0002], ["Se", 0.4779, 0.6707, 0.1459], ["W", 0.6437, 0.1703, 0.0729], ["Se", 0.3117, 0.8369, 0.9999], ["Se", 0.3128, 0.8368, 0.1444], ["W", 0.8109, 0.5035, 0.0733], ["Se", 0.4775, 0.1702, 0.9997], ["Se", 0.4766, 0.1697, 0.1458], ["W", 0.9774, 0.8366, 0.0734], ["Se", 0.6445, 0.5038, 0.0], ["Se", 0.6434, 0.5036, 0.1454], ["W", 0.9762, 0.3363, 0.0732], ["Se", 0.6451, 0.0043, 0.9997], ["Se", 0.6441, 0.0035, 0.1456], ["Ti", 0.644, 0.5044, 0.3546], ["O", 0.7052, 0.4518, 0.4175], ["Ti", 0.8875, 0.7, 0.7702], ["Ti", 0.9146, 0.0142, 0.661], ["Ti", 0.7866, 0.8877, 0.844], ["O", 0.9187, 0.1059, 0.7295], ["O", 0.401, 0.73, 0.8451], ["O", 0.7377, 0.4241, 0.5226], ["O", 0.9773, 0.6104, 0.7698], ["O", 0.76, 0.6689, 0.5598], ["O", 0.4802, 0.4796, 0.3792], ["O", 0.6222, 0.3145, 0.7162], ["Ti", 0.3601, 0.7265, 0.4993], ["O", 0.7638, 0.9063, 0.37], ["O", 0.2278, 0.3944, 0.677], ["O", 0.2396, 0.0896, 0.8513], ["O", 0.0014, 0.3194, 0.8348], ["O", 0.3677, 0.8156, 0.566], ["Ti", 0.8295, 0.2063, 0.6908], ["O", 0.9228, 0.1569, 0.3098], ["O", 0.2985, 0.0521, 0.351], ["Ti", 0.4027, 0.2552, 0.5442], ["O", 0.3072, 0.8778, 0.7881], ["O", 0.1639, 0.6539, 0.4959], ["O", 0.6313, 0.068, 0.5547], ["O", 0.895, 0.8986, 0.4487], ["Ti", 0.8978, 0.8487, 0.3689], ["O", 0.7671, 0.9093, 0.5298], ["O", 0.797, 0.3667, 0.8158], ["O", 0.4141, 0.3664, 0.7307], ["Ti", 0.2478, 0.9924, 0.425], ["Ti", 0.5161, 0.6685, 0.8393], ["Ti", 0.5469, 0.1371, 0.6058], ["O", 0.0972, 0.1579, 0.3932], ["O", 0.6003, 0.1777, 0.4467], ["Ti", 0.572, 0.7444, 0.7077], ["O", 0.761, 0.0589, 0.4498], ["O", 0.4833, 0.8388, 0.7223], ["O", 0.9404, 0.9018, 0.6026], ["O", 0.9509, 0.4947, 0.452], ["O", 0.1957, 0.1901, 0.2749], ["O", 0.8715, 0.2914, 0.5112], ["O", 0.4408, 0.4852, 0.8591], ["O", 0.8937, 0.6797, 0.4752], ["O", 0.3809, 0.3837, 0.6046], ["Ti", 0.3273, 0.7353, 0.7723], ["O", 0.6507, 0.7791, 0.8913], ["Ti", 0.3797, 0.818, 0.6469], ["O", 0.6914, 0.131, 0.7403], ["O", 0.3013, 0.1582, 0.459], ["Ti", 0.0826, 0.9303, 0.8473], ["O", 0.0975, 0.9143, 0.524], ["Ti", 0.7041, 0.5488, 0.4909], ["O", 0.9978, 0.1492, 0.5102], ["O", 0.191, 0.2691, 0.7878], ["O", 0.2581, 0.3806, 0.4653], ["Ti", 0.436, 0.5194, 0.4503], ["O", 0.7028, 0.5601, 0.7742], ["O", 0.2312, 0.9249, 0.2455], ["O", 0.1294, 0.8174, 0.888], ["O", 0.433, 0.6023, 0.7598], ["O", 0.5971, 0.6073, 0.6705], ["Ti", 0.7664, 0.4203, 0.6037], ["Ti", 0.2902, 0.2515, 0.6688], ["O", 0.3374, 0.1505, 0.6234], ["O", 0.7933, 0.0488, 0.8327], ["O", 0.9878, 0.0284, 0.8554], ["O", 0.1785, 0.4249, 0.331], ["Ti", 0.7849, 0.092, 0.3627], ["Ti", 0.7787, 0.3309, 0.4453], ["O", 0.4135, 0.667, 0.6444], ["Ti", 0.9778, 0.454, 0.793], ["O", 0.2376, 0.7505, 0.6949], ["Ti", 0.3189, 0.5053, 0.6012], ["O", 0.3549, 0.6264, 0.4212], ["Ti", 0.1603, 0.2043, 0.4696], ["O", 0.3409, 0.9156, 0.4525], ["O", 0.4518, 0.004, 0.6582], ["O", 0.6308, 0.6696, 0.4571], ["O", 0.7658, 0.5412, 0.6573], ["O", 0.4996, 0.2333, 0.8212], ["O", 0.369, 0.7226, 0.3003], ["O", 0.8682, 0.1177, 0.6201], ["O", 0.9519, 0.5142, 0.5861], ["O", 0.5679, 0.313, 0.5982], ["O", 0.8852, 0.7836, 0.8395], ["O", 0.1674, 0.9015, 0.6478], ["Ti", 0.1032, 0.2407, 0.3245], ["O", 0.4351, 0.1017, 0.5385], ["Ti", 0.1877, 0.0287, 0.2913], ["O", 0.5046, 0.4231, 0.4998], ["Ti", 0.3401, 0.2157, 0.7981], ["Ti", 0.9123, 0.8324, 0.5188], ["Ti", 0.2577, 0.6009, 0.3539], ["O", 0.7855, 0.676, 0.3465], ["O", 0.4049, 0.6052, 0.5299], ["O", 0.6669, 0.7875, 0.7822], ["Ti", 0.5209, 0.0293, 0.4875], ["O", 0.8855, 0.7844, 0.7023], ["Ti", 0.0599, 0.6774, 0.4387], ["O", 0.0488, 0.561, 0.8712], ["Ti", 0.8321, 0.1051, 0.5287], ["Ti", 0.2652, 0.4376, 0.7525], ["O", 0.2138, 0.1762, 0.5488], ["Ti", 0.61, 0.4667, 0.7138], ["Ti", 0.9722, 0.1616, 0.8111], ["O", 0.1536, 0.451, 0.5692], ["O", 0.8225, 0.2677, 0.3838], ["O", 0.6261, 0.3974, 0.294], ["O", 0.0829, 0.8847, 0.7701], ["Ti", 0.6463, 0.2442, 0.782], ["O", 0.0071, 0.9315, 0.3089], ["Ti", 0.2299, 0.9208, 0.724], ["O", 0.1078, 0.1127, 0.6575], ["O", 0.5292, 0.8601, 0.47], ["O", 0.9458, 0.3655, 0.7199], ["O", 0.077, 0.8464, 0.4068], ["Ti", 0.0242, 0.4694, 0.5289], ["O", 0.1864, 0.5419, 0.7723], ["O", 0.7427, 0.2572, 0.6316], ["O", 0.7243, 0.8574, 0.6625], ["Ti", 0.7014, 0.8658, 0.4542], ["O", 0.2979, 0.1101, 0.7323], ["O", 0.6185, 0.028, 0.3294], ["O", 0.1352, 0.6513, 0.3738], ["Ti", 0.773, 0.7158, 0.639], ["Ti", 0.1454, 0.0069, 0.5965], ["H", 0.2693, 0.8748, 0.2636], ["H", 0.6914, 0.4075, 0.2648], ["H", 0.5782, 0.0849, 0.3279], ["H", 0.4523, 0.8067, 0.3076], ["H", 0.4687, 0.4622, 0.8952], ["H", 0.2261, 0.8536, 0.8836], ["H", 0.086, 0.5303, 0.9015], ["H", 0.0744, 0.6572, 0.8786]]}, "definitions": "The barrier for holes is the channel's valence edge less the insulator's, and that for electrons is the insulator's conduction edge less the channel's. By our own rule, the glass's valence edge passes over one filled level for every 20 anions, which in oxides usually puts it 0.2 to 0.7 eV under the highest, and with nitrogen can put it further. Its conduction edge passes over up to as many empty levels that are spread over fewer than ten atoms.", "run_times": ["r²SCAN and HSE06 on the channel in our DFT code, 2 runs (3 to 12 atoms): 24 to 45 s each on 16 vCPUs (AMD EPYC, Intel Xeon).", "melt, quench and vibrations of the glass with PET-MAD, 6 runs (105 atoms): 1,273 to 3,228 s each on 4 vCPUs (AMD EPYC, Intel Xeon).", "r²SCAN relaxation of the glass in our DFT code, 6 runs (105 atoms): 143 to 1,404 s each on 16 vCPUs (AMD EPYC, Intel Xeon).", "levels of the glass in our DFT code, once with HSE06 and twice with dielectric-dependent PBE0, 6 runs (105 atoms): 282 to 732 s each on 16 vCPUs (AMD EPYC).", "melt and quench of the film with PET-MAD, 16 runs (135 atoms): 877 to 2,241 s each on 4 vCPUs (AMD EPYC, Intel Xeon).", "relaxation of the sheet on the film with PET-MAD and D3, 16 runs (171 atoms): 391 to 597 s each on 4 vCPUs (AMD EPYC, Intel Xeon).", "r²SCAN+rVV10 relaxation of the stack in our DFT code, 16 runs (171 atoms): 78 to 307 s each on 16 vCPUs (AMD EPYC, Intel Xeon)."]}